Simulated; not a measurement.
{"formula": "CdNiPuO6", "space_group": "C2/c", "property": "Bader charges", "method": {"name": "r²SCAN+U (U = 2.4 eV on Ni and 1 eV on Pu), with Bader's analysis of the density", "program": "our DFT code", "known_error": "In our tests on over 100 crystals, our DFT code's and VASP's mean charges of an element differed by 0.01 e in the median, and by about 0.3 e at most, in perchlorates, where our DFT code's match a calculation with all the electrons."}, "notes": ["A Bader charge is not an oxidation state: in a salt it's usually smaller, and in an alloy it also counts how the atoms share the space.", "Our own script averages the atoms' charges, and gives any maximum of the density on a bond between two like atoms of a non-metal or metalloid to those atoms.", "The values leave out spin–orbit coupling.", "The remaining notes are on the crystal's structure and ground state.", "In our tests on oxides, the gap in r²SCAN with a U missed measured ones by 0.5 eV on average, and was about as often too wide as too narrow.", "r²SCAN+U can choose the wrong magnetic order, or give one to a crystal that really has none."], "caution": "The crystal's structure or ground state is in some doubt; see the notes after the results.", "values": {"mean_charges_e": {"Cd": 1.46, "Ni": 1.46, "Pu": 2.75, "O": -0.94}, "mean_basin_volumes_Å3": {"Cd": 14.2, "Ni": 7.7, "Pu": 13.1, "O": 13.0}}, "structure": {"cell": {"a": 5.314, "b": 8.714, "c": 9.748, "beta": 91.53}, "sites": [["Cd", "4a", 0, 0, 0], ["Ni", "4e", 0, 0.3237, 0.25], ["Pu", "4e", 0, 0.6611, 0.25], ["O", "8f", 0.1339, 0.4862, 0.3616], ["O", "8f", 0.1664, 0.1847, 0.8638], ["O", "8f", 0.1666, 0.1736, 0.3566]], "relaxed_in": "r²SCAN+U (U = 2.4 eV on Ni and 1 eV on Pu)", "starting_structure": "a calculated one from the Alexandria database"}, "ground_state": {"method": "r²SCAN+U", "program": "our DFT code", "energy_above_hull_meV_per_atom": 146, "magnetic_order": "antiferromagnetic"}, "notes_on_the_results": {"notes": ["The remaining notes are on the crystal's structure and ground state.", "The crystal's relaxation began in space group P-31c with 18 atoms in the primitive cell, and didn't keep that symmetry.", "The ground state's moments on plutonium are the spins alone, without the orbital moments that spin–orbit coupling brings. The real moments on plutonium, and their order, may be quite different, or they may vanish."]}, "run_times": {"this_property": ["Our DFT code, r²SCAN+U single point with Bader charges (36 atoms, 128 k-points, spin-polarised): 56 s on 16 vCPUs (AMD EPYC)."]}}